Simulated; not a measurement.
{"formula": "InHCl4", "space_group": "C2/c", "property": "refractive index and optical absorption", "method": {"name": "r²SCAN+rVV10 by independent particles, moved to HSE06's gap, without excitons, local fields, phonons or spin–orbit coupling", "program": "dft", "known_error": "In our tests on 54 crystals with direct gaps over 1.2 eV, it missed the refractive index measured below the gap by 3% on average, while Abbe numbers were about a quarter too high, and absorption near the edge was often only half the measured."}, "notes": ["Local fields would lower the index and the absorption most for light polarised perpendicular to its layers. In our tests on four layered semiconductors, that index less the one within the layers was 0.2 to 0.6 too high, so a large birefringence may be half the real one, and a small one many times too small or of the wrong sign.", "The onsets rest on HSE06's gap, which is too narrow in such halides, and leave out excitons, which lower a real edge and so take back part of that error. In our tests on five, that gap lay from 1.5 eV under the measured edge of absorption to 0.3 above it.", "The remaining notes are on the crystal's structure and ground state.", "The gap of a halide in r²SCAN+rVV10 is typically 25 to 35% too narrow, by our tests."], "structure": {"cell": {"a": 5.736, "b": 17.387, "c": 6.443, "beta": 94.11}, "sites": [["In", "4e", 0, 0.054, 0.25], ["H", "4e", 0, 0.6505, 0.25], ["Cl", "8f", 0.2414, 0.0516, 0.591], ["Cl", "8f", 0.2357, 0.3442, 0.8855]], "relaxed_in": "r²SCAN+rVV10", "starting_structure": "a calculated one from the Alexandria database"}, "values": {"refractive_index_at_long_wavelengths": 1.71, "electronic_permittivity": 2.94, "refractive_index_at_589_nm": 1.74, "refractive_index_at_589_nm_by_polarisation": {"along b": 1.69, "at 33° from c": 1.7, "at 37° from a": 1.83}, "birefringence_at_long_wavelengths": 0.134, "birefringence_at_589_nm": 0.142, "abbe_number": 36, "onset_of_direct_absorption_at_1_per_μm_eV": 5.19, "onset_above_band_gap_eV": 0.07, "onset_of_direct_absorption_at_10_per_μm_eV": 5.53, "direct_absorption_at_589_nm_per_μm": 0, "efficiency_of_an_ideal_solar_cell_0.5_μm_thick_by_direct_absorption_percent": 0.0}, "ground_state": {"method": "r²SCAN+rVV10", "program": "dft", "energy_above_hull_meV_per_atom": 55, "magnetic_order": "none"}, "notes_on_the_results": {"notes": ["Every transition is moved up by 0.82 eV, which makes the least direct gap 5.13 eV, as in HSE06. That is also its band gap, to within 0.02 eV.", "The transition across r²SCAN+rVV10's least direct gap, at Γ, is weak: its Kane energy 2|p|²/m is 0.92 eV, as a mean over polarisations. The first transition at that point whose mean Kane energy is 1 eV or more lies 0.37 eV higher.", "Some polarisation reaches 1 per μm at 5.14 eV, and at 5.43 eV all of them do, a spread of 0.29 eV. The first polarisation lies at 12° from a and the last nearly perpendicular to the ab plane, 86° apart.", "Up to 12 eV, the mean ε₂, smoothed by 0.1 eV, has peaks of 1.7 at 5.9 eV, 2.1 at 7.2 eV and 5.0 at 8.8 eV."]}, "run_times": {"this_property": ["HSE06 single point with band energies (12 atoms, 36 k-points, bands at 4 k-points): 10 s on 16 vCPUs (AMD EPYC).", "r²SCAN+rVV10 single point with independent-particle optics (12 atoms, 60 k-points, 100 bands, k·p interpolation between the k-points): 44 s on 4 vCPUs (Intel Xeon).", "r²SCAN+rVV10 single point with independent-particle optics (12 atoms, 60 k-points, 1 k-point for the optics, 29 empty bands): 35 s on 4 vCPUs (Intel Xeon).", "Together these used 7.9 vCPU-minutes."]}}